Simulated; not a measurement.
{"formula": "HfGe2F8", "space_group": "C2/m", "property": "band gap", "method": {"name": "HSE06, without phonons or spin–orbit coupling, but for the values that name the coupling", "program": "dft"}, "notes": ["HSE06's band edges were sought on its k-mesh, at points where the ground state's bands lie at or near their edges, and where its own levels pointed to a narrower gap. So a place that symmetry doesn't fix is usually taken from those bands, and is only rough.", "The change that spin–orbit coupling makes to the gap is from HSE06 made self-consistent with it.", "Coordinates of k are in the reciprocal axes of the conventional cell."], "structure": {"cell": {"a": 9.212, "b": 7.24, "c": 5.093, "beta": 104.22}, "sites": [["Hf", "2a", 0, 0, 0], ["Ge", "4i", 0.3565, 0, 0.7154], ["F", "4i", 0.1309, 0, 0.7346], ["F", "4i", 0.3843, 0, 0.0846], ["F", "8j", 0.1279, 0.1963, 0.218]], "relaxed_in": "r²SCAN+rVV10", "starting_structure": "a calculated one from the Alexandria database"}, "values": {"band_gap_eV": 6.09, "gap_type": "indirect", "valence_top_at": "near k = (0.75, 0, −0.36)", "conduction_bottom_at": "zone-boundary point k = (0.5, 0.5, −0.5)", "least_direct_gap_eV": 6.21, "least_direct_gap_at": "near k = (0.63, 0, −0.42)", "band_gap_with_spin_orbit_eV": 6.07, "least_direct_gap_with_spin_orbit_eV": 6.2}, "ground_state": {"method": "r²SCAN+rVV10", "program": "dft", "energy_above_hull_meV_per_atom": 76, "band_gap_eV": 5.19, "band_gap_with_spin_orbit_eV": 5.17, "magnetic_order": "none"}, "notes_on_the_results": {"on_the_method": {"known_error": "In our tests on 19 halides to which it gave over 6 eV, HSE06 was 2 eV narrower than the measured gap on average."}}, "run_times": {"this_property": ["HSE06 single point with band energies, 2 runs (11 atoms): 7 s (30 k-points, bands at 3 k-points) and 14 s (36 k-points, bands at 10 k-points) on 16 vCPUs (AMD EPYC).", "HSE06+SOC single point with band energies (11 atoms, 30 k-points, bands at 3 k-points): 57 s on 16 vCPUs (AMD EPYC).", "Together these used 21 vCPU-minutes."]}}